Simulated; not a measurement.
{"title": "On GaF₃(01-12) at its fivefold site, one Ga atom takes 2 dmae in exchange for the surface's halide", "sort": "ligand exchange", "process": "A model of a step in thermal atomic layer etching. Materials and reagents are varied systematically, so this pair needn't be a known or workable etch.", "surface": "GaF₃(01-12) at its fivefold site. The reacting atom is one of the top Ga atoms, chosen for its low coordination. It starts with 5 F as neighbours, of which no F is terminal.", "notation": "Each energy is that of its equation's right side less the left, so it's negative where energy is released. What isn't in square brackets is a gas. dmae is 2-dimethylaminoethoxide.", "series": [{"series": "On fluorides and fluorinated surfaces, a metal atom takes 2 dmae in exchange for the surface's halide", "what_changes": "the surface", "here": "GaF₃(01-12) at its fivefold site"}, {"series": "On GaF₃(01-12) at its fivefold site, one Ga atom takes 2 of an anionic ligand in exchange for the surface's halide", "what_changes": "the ligand", "here": "dmae"}, {"series": "On GaF₃(01-12) at its fivefold site, one Ga atom takes one dmae after another", "what_changes": "their number", "here": 2}], "method": {"slab": "The slab was cut from the crystal, at r²SCAN+rVV10's lattice, as a stoichiometric and nonpolar one whose ending the learned potential PET-MAD chose. Both its sides were relaxed in r²SCAN+rVV10 before its lowest atoms were held. For this record DFT relaxed all but the 56 held atoms of the slab's 192 (Ga₄₈F₁₄₄), in a periodic cell of 14.21 by 14.21 Å at 86° (2.01 nm²) that is 30 Å high.", "dft": "Plane-wave PAW DFT in our DFT code, with a cutoff of 570 eV (around which the plane waves fade out), the Γ point alone, Gaussian smearing of 0.02 eV and a dipole correction. Each gas is one molecule in a box, at the same cutoff. Structures were converged on r²SCAN+rVV10's own forces, to 0.03 eV/Å unless a doubt says otherwise, by our optimiser, in which a learned potential only chooses the next point. Each energy is then a single point with a search for lower electronic states, magnetic ones included. The values in HSE06-D3(BJ), rev-vdW-DF2, RPBE and ωB97M-V are such single points on r²SCAN+rVV10's structures, and not those methods' own minima or saddles. RPBE has no dispersion term, so can put a state that dispersion binds, as it does a large adsorbed molecule, far too high.", "search": "Each changed surface was searched with the potential PET-MAD-S 1.6, learned from r²SCAN without spin, with D3(BJ) added, in 192 to 576 relaxations from random starts, short hot dynamics, ligands placed anew and hops of anions. Only forms in which every ligand is whole and bonded to the reacting atom, and no other metal atom has moved by over 1.6 Å, were counted. Those counts include a deeper search, from new starts and with more moves of anions, for the surface with 2 dmae on its Ga atom and 2 F fewer and the surface without its Ga atom and 3 F. The vacancy was also searched without the limit on moves. More starts were then made from these states' forms and their relatives' (with other ligands, or more or fewer, on this slab or a like one), and most were first relaxed and ranked with a second learned potential. Such a start led DFT to the given form of [the surface with 1 dmae on its Ga atom and 1 F fewer] and [the surface without its Ga atom and 3 F, with its other metal atoms free to change sites]. This record's counts and times leave out that ranking, and the starts that weren't kept. Molecules' shapes and spins were searched with the learned potential OrbMol-v2. DFT relaxed the lowest one or few of each, and its own lowest is given. A lower form may exist.", "crystal": "The bulk crystal is GaF₃ in the space group R-3c, relaxed in r²SCAN+rVV10, with a 5×5×5 mesh of k-points."}, "known_errors": ["This sort missed our check against the temperatures at which chlorosilanes and TiCl₄ begin to etch fluoride powders, which tests only an order. Over 17 cases, the energy of an atom's whole removal from one flat face in r²SCAN+rVV10 put 28 of 38 like pairs (74%) in the measured order, where the mark was 75% and chance gives 50%. Those cases rest on seven slabs, and no other ligand or sort of surface was tested.", "A search with twice the effort and another seed led DFT to a form of one of the changed surfaces over 0.1 eV lower in 11 of 46 repeated cases (by up to 1.33 eV). Those repeats were made without any deeper search. On halides, slabs with 1.5 to 2.1 times the atoms changed 12 cases' energies by 0.076 eV on average (2.1% of their mean size), and by at most 0.22. VASP, on the same structures and where it found the same total moments, changed 26 cases' energies by 0.035 eV on average (1.3% of their mean size), and by at most 0.18. A finer k-mesh changed 24 cases' energies by 0.007 eV on average (0.2% of their mean size), and by at most 0.08.", "With two or more ligands on the atom, one search alone can miss a far lower form. ", "Molecules and crystals passed our check of the changes between like cases, against measured or tabulated enthalpies, which include the vibrations that these energies lack. r²SCAN+rVV10's mean errors, with their shares of the enthalpies' mean size, were 0.17 eV (5%) for 19 sublimations of halides, 0.10 eV (9%) for 13 gaseous dimers and adducts, 0.31 eV (33%) for 9 gas reactions that each exchange two to four F for Cl (half of it from InF₃ alone) and 0.33 eV (35%) for 4 reactions that form gaseous acetylacetonates. In the first two groups its values mostly lie above the enthalpies. On r²SCAN+rVV10's structures the four shares were 4, 8, 50 and 52% in HSE06-D3(BJ); 11, 10, 39 and 46% in rev-vdW-DF2; 43, 42, 41 and 53% in RPBE; 4, 5, 35 and 24% in ωB97M-V.", "Energies are electronic ones, extrapolated to no smearing, with no zero-point, thermal or entropy terms and no spin–orbit coupling. They hold for this slab and coverage, and the slab's size wasn't varied for this case.", "These are differences between minima. No barrier was calculated, nor any decomposition of the ligands, and each gas is the one written molecule, though some would condense or form larger ones."], "values": [{"quantity": "energy to take up the last ligand from its acid", "definition": "[the surface with 1 dmae on its Ga atom and 1 F fewer] + Hdmae → [the surface with 2 dmae on its Ga atom and 2 F fewer] + HF", "eV": {"r²SCAN+rVV10": -0.78, "HSE06-D3(BJ)": -0.56, "rev-vdW-DF2": -0.57, "RPBE": 0.9, "ωB97M-V": -0.8}, "agreement": "The 4 methods with dispersion agree on the sign, and span 0.24 eV, or 31% of r²SCAN+rVV10's value. RPBE, without dispersion, has the opposite sign to r²SCAN+rVV10."}, {"quantity": "energy for the atom to leave with its ligands", "definition": "[the surface with 2 dmae on its Ga atom and 2 F fewer] → [the surface without its Ga atom and 3 F] + GaF(dmae)₂", "eV": {"r²SCAN+rVV10": 5.93, "HSE06-D3(BJ)": 5.22, "rev-vdW-DF2": 4.77, "RPBE": 1.38, "ωB97M-V": 5.84}, "agreement": "The 4 methods with dispersion agree on the sign, and span 1.16 eV, or 20% of r²SCAN+rVV10's value. RPBE, without dispersion, has the same sign as r²SCAN+rVV10."}, {"quantity": "energy for the atom to leave as its plain halide", "definition": "[the starting surface] → [the surface without its Ga atom and 3 F] + GaF₃", "eV": {"r²SCAN+rVV10": 4.76, "HSE06-D3(BJ)": 4.23, "rev-vdW-DF2": 3.73, "RPBE": 2.28, "ωB97M-V": 4.55}, "agreement": "The 4 methods with dispersion agree on the sign, and span 1.03 eV, or 22% of r²SCAN+rVV10's value. RPBE, without dispersion, has the same sign as r²SCAN+rVV10."}, {"quantity": "energy of the whole removal from this site", "definition": "[the starting surface] + 2 Hdmae → [the surface without its Ga atom and 3 F] + GaF(dmae)₂ + 2 HF", "eV": {"r²SCAN+rVV10": 3.3, "HSE06-D3(BJ)": 2.95, "rev-vdW-DF2": 2.51, "RPBE": 1.85, "ωB97M-V": 3.13}, "agreement": "The 4 methods with dispersion agree on the sign, and span 0.79 eV, or 24% of r²SCAN+rVV10's value. RPBE, without dispersion, has the same sign as r²SCAN+rVV10."}, {"quantity": "energy of the vacancy's healing", "definition": "[the surface without its Ga atom and 3 F] → [the surface without its Ga atom and 3 F, with its other metal atoms free to change sites]", "eV": {"r²SCAN+rVV10": -1.06, "HSE06-D3(BJ)": -1.05, "rev-vdW-DF2": -1.06, "RPBE": -1.36, "ωB97M-V": -1.1}, "agreement": "The 4 methods with dispersion agree on the sign, and span 0.05 eV, or 5% of r²SCAN+rVV10's value. RPBE, without dispersion, has the same sign as r²SCAN+rVV10."}, {"quantity": "energy of the whole removal from the bulk crystal", "definition": "[one Ga atom's share of the bulk crystal] + 2 Hdmae → GaF(dmae)₂ + 2 HF", "eV": {"r²SCAN+rVV10": 1.47, "HSE06-D3(BJ)": 1.25, "rev-vdW-DF2": 0.99, "RPBE": 0.71, "ωB97M-V": 1.33}, "agreement": "The 4 methods with dispersion agree on the sign, and span 0.48 eV, or 33% of r²SCAN+rVV10's value. RPBE, without dispersion, has the same sign as r²SCAN+rVV10."}], "notes": ["With 1 dmae, 1 of the surface's own F has gone to a new site, and that state's energy includes this, on which the methods can differ much.", "In the search for the surface with 2 dmae on its Ga atom and 2 F fewer, the learned potential met a form 0.62 eV below its own lowest, in which a ligand was no longer bonded to the reacting atom, and which DFT didn't calculate. That form was passed over, so the state may be metastable.", "With 2 dmae, 1 of the surface's own F has gone to a new site, and that state's energy includes this, on which the methods can differ much.", "The energies of leaving and removal are to the vacancy at the atom's own site. Adding the energy of healing gives them once its neighbours have moved."], "states": {"about": "All of these are r²SCAN+rVV10's, unless a key names another method. An atom's number is its place in the cell, and a bonded neighbour is any atom within about 1.3 times the sum of the covalent radii. A slab's gap and edges are those of the whole thin slab at its k-points, surface states and underside included, so they aren't the material's own. Where a molecule has no bound empty level, its LUMO is a state of its box. The dipole is the whole cell's, and is positive where its positive end is on top. Numbers differ from state to state. Positions are those of the reacting atom, its ligands and their bonded neighbours, or of the atoms around a vacancy, with the vacuum along +z.", "each": [{"state": "the starting surface", "formula": "Ga₄₈F₁₄₄", "bonded_neighbours_Å": {"Ga44": "F173 1.83, F96 1.84, F172 1.84, F171 1.85, F175 1.85"}, "bonds_that_tie_it_to_the_surface_Å": {"Ga44": [1.83, 1.84, 1.84, 1.85, 1.85]}, "bader_charges_e": {"Ga44": 2.23}, "gap_eV": {"r²SCAN+rVV10": 4.49, "HSE06-D3(BJ)": 6.03}, "band_edges_from_the_vacuum_eV": {"r²SCAN+rVV10": {"highest_filled": -10.25, "lowest_empty": -5.76}, "HSE06-D3(BJ)": {"highest_filled": -11.43, "lowest_empty": -5.4}}, "dipole_e_Å": 0.0, "positions_Å": "Ga44 1.17 7.77 14.68; F96 -0.48 7.32 15.37; F171 2.97 8.10 14.45; F172 1.01 9.45 15.44; F173 0.60 8.18 12.99; F175 1.55 5.98 14.48"}, {"state": "the surface with 1 dmae on its Ga atom and 1 F fewer", "formula": "Ga₄₈C₄H₁₀NOF₁₄₃", "other_starts_relaxed_by_dft_lie_higher_by_eV": [0.31, 0.34, 0.35, 0.52], "bonded_neighbours_Å": {"Ga44": "F172 1.82, F174 1.83, F171 1.88, F96 1.88, O192 1.86"}, "bonds_that_tie_it_to_the_surface_Å": {"Ga44": [1.82, 1.83, 1.88, 1.88]}, "ligands'_bonds_to_metal_atoms_Å": ["dmae: O192–Ga44 1.86, O192–Ga48 1.96, N195–Ga48 2.08"], "rise_from_its_starting_place_Å": -0.08, "bader_charges_e": {"Ga44": 2.18, "O192": -1.2, "N195": -1.1, "sum over the ligands": -0.36}, "gap_eV": {"r²SCAN+rVV10": 4.16, "HSE06-D3(BJ)": 5.48}, "dipole_e_Å": 1.3}, {"state": "the surface with 2 dmae on its Ga atom and 2 F fewer", "formula": "Ga₄₈C₈H₂₀N₂O₂F₁₄₂", "other_starts_relaxed_by_dft_lie_higher_by_eV": [0.2, 0.23, 0.92, 1.44], "bonded_neighbours_Å": {"Ga44": "F172 1.83, F171 1.88, F96 1.93, O191 1.91, O207 1.92"}, "bonds_that_tie_it_to_the_surface_Å": {"Ga44": [1.83, 1.88, 1.93]}, "ligands'_bonds_to_metal_atoms_Å": ["dmae: O191–Ga44 1.91, O191–Ga48 1.98, N194–Ga29 2.11", "dmae: O207–Ga44 1.92, O207–Ga45 2.01, N210–Ga45 2.05"], "rise_from_its_starting_place_Å": 0.17, "bader_charges_e": {"Ga44": 2.13, "O191": -1.2, "N194": -1.07, "O207": -1.17, "N210": -1.1, "sum over the ligands": -0.81}, "gap_eV": {"r²SCAN+rVV10": 4.18, "HSE06-D3(BJ)": 5.53}, "band_edges_from_the_vacuum_eV": {"r²SCAN+rVV10": {"highest_filled": -7.94, "lowest_empty": -3.76}, "HSE06-D3(BJ)": {"highest_filled": -8.9, "lowest_empty": -3.36}}, "dipole_e_Å": 2.24, "positions_Å": "Ga29 -2.04 11.28 15.04; Ga44 1.08 7.88 14.86; Ga45 1.02 4.17 15.24; Ga48 1.56 11.33 15.00; F96 -0.69 7.42 15.45; F171 2.88 8.16 14.40; F172 0.57 8.08 13.11; O191 0.96 9.59 15.71; C192 0.62 9.74 17.12; C193 -0.85 9.83 17.48; N194 -1.65 11.05 17.11; C195 -2.96 10.90 17.82; C196 -1.01 12.27 17.68; H197 1.17 10.60 17.49; H198 1.01 8.87 17.66; H199 -0.86 9.79 18.57; H200 -1.40 8.96 17.13; H201 -3.60 11.74 17.58; H202 -3.44 9.97 17.53; H203 -2.76 10.90 18.90; H204 -1.73 13.09 17.65; H205 -0.76 12.06 18.73; H206 -0.12 12.54 17.14; O207 1.45 6.11 15.51; C208 1.72 6.37 16.92; C209 2.00 5.09 17.66; N210 0.99 4.07 17.29; C211 -0.35 4.40 17.83; C212 1.43 2.76 17.85; H213 2.59 7.04 17.01; H214 0.83 6.85 17.34; H215 2.99 4.69 17.40; H216 1.97 5.27 18.74; H217 -0.72 5.34 17.41; H218 -1.05 3.60 17.57; H219 -0.30 4.48 18.92; H220 2.37 2.46 17.39; H221 1.57 2.89 18.93; H222 0.66 2.02 17.68"}, {"state": "Hdmae", "formula": "C₄H₁₁NO", "bonded_neighbours_Å": {"H1": "O2 0.97"}, "bader_charges_e": {"H1": 0.57, "O2": -1.14, "N5": -1.05}}, {"state": "HF", "formula": "HF", "bonded_neighbours_Å": {"H1": "F2 0.92"}, "bader_charges_e": {"H1": 0.72, "F2": -0.72}}, {"state": "the surface without its Ga atom and 3 F", "formula": "Ga₄₇F₁₄₁", "other_starts_relaxed_by_dft_lie_higher_by_eV": [0.08, 0.1, 0.12, 0.19], "bonded_neighbours_Å": {"F170": "Ga40 1.77", "F172": "Ga44 1.72", "F95": "Ga15 1.73", "Ga47": "F180 1.72, F158 1.84, F173 1.89, F166 1.92, F76 1.93", "Ga44": "F172 1.72, F168 1.85, F169 1.89, F98 1.91, F171 1.92", "Ga45": "F179 1.72, F140 1.83, F127 1.86, F148 1.94, F167 1.97", "Ga31": "F174 1.86, F138 1.87, F141 1.90, F139 1.91, F137 1.92, F140 1.94"}, "gap_eV": {"r²SCAN+rVV10": 4.33, "HSE06-D3(BJ)": 5.87}, "dipole_e_Å": 0.64, "positions_Å": "Ga31 8.52 7.81 14.83; Ga44 1.09 4.17 14.93; Ga45 5.00 7.67 15.12; Ga47 1.45 11.27 14.92; F95 12.64 7.85 16.36; F170 0.66 8.26 12.97; F172 1.39 5.84 15.25"}, {"state": "GaF(dmae)₂", "formula": "GaC₈H₂₀N₂O₂F", "bonded_neighbours_Å": {"Ga1": "F2 1.80, O3 1.84, O19 1.84, N6 2.14, N22 2.14"}, "bader_charges_e": {"Ga1": 1.94, "F2": -0.78, "O3": -1.21, "N6": -1.09, "O19": -1.21, "N22": -1.09}, "homo_lumo_gap_eV": {"r²SCAN+rVV10": 5.44, "HSE06-D3(BJ)": 5.98}, "positions_Å": "Ga1 8.88 9.95 8.96; F2 8.22 9.50 7.34; O3 10.64 9.47 9.23; C4 10.84 8.14 9.62; C5 9.59 7.30 9.37; N6 8.40 8.05 9.81; C7 7.16 7.49 9.28; C8 8.34 8.15 11.28; H9 11.67 7.70 9.05; H10 11.12 8.08 10.68; H11 9.65 6.32 9.87; H12 9.47 7.14 8.29; H13 7.00 6.47 9.67; H14 7.21 7.47 8.19; H15 6.33 8.13 9.58; H16 7.48 8.76 11.55; H17 8.25 7.15 11.72; H18 9.24 8.63 11.66; O19 7.68 10.82 10.06; C20 7.54 12.19 9.84; C21 8.14 12.59 8.49; N22 9.44 11.91 8.32; C23 10.47 12.47 9.21; C24 9.90 11.95 6.93; H25 6.48 12.47 9.84; H26 8.02 12.76 10.64; H27 7.50 12.23 7.68; H28 8.25 13.68 8.39; H29 10.14 12.39 10.24; H30 11.38 11.90 9.09; H31 10.65 13.53 8.97; H32 9.15 11.48 6.29; H33 10.09 12.98 6.60; H34 10.82 11.37 6.85"}, {"state": "GaF₃", "formula": "GaF₃", "bonded_neighbours_Å": {"Ga1": "F4 1.72, F2 1.72, F3 1.72"}, "bader_charges_e": {"Ga1": 2.07, "F4": -0.69}}, {"state": "the surface without its Ga atom and 3 F, with its other metal atoms free to change sites", "formula": "Ga₄₇F₁₄₁", "other_starts_relaxed_by_dft_lie_higher_by_eV": [0.74, 0.94, 0.95, 1.15, 1.26], "bonded_neighbours_Å": {"F172": "Ga45 1.95, Ga44 1.96", "Ga45": "F95 1.85, F170 1.86, F169 1.90, F172 1.95, F97 1.98, F96 1.99", "F169": "Ga45 1.90, Ga47 1.97", "F170": "Ga45 1.86, Ga40 1.89", "F95": "Ga45 1.85, Ga15 1.92", "Ga15": "F174 1.71, F179 1.89, F99 1.90, F177 1.91, F95 1.92", "Ga31": "F139 1.72, F138 1.84, F137 1.90, F166 1.91, F127 2.01", "Ga16": "F102 1.85, F101 1.87, F100 1.89, F177 1.90, F99 1.91, F98 1.93"}, "gap_eV": {"r²SCAN+rVV10": 4.44, "HSE06-D3(BJ)": 5.98}, "dipole_e_Å": 0.3}]}, "run_times": ["r²SCAN+rVV10 relaxation in our DFT code, with the learned potential PET-MAD choosing the steps, 24 runs (188 to 222 atoms): 59 to 914 s each on 16 vCPUs (AMD EPYC, AMD EPYC 9755, Intel Xeon).", "r²SCAN+rVV10 single point in our DFT code, with a search for lower electronic states, 24 runs (188 to 222 atoms): 98 to 513 s each on 16 vCPUs (AMD EPYC, AMD EPYC 9755, Intel Xeon, Intel Xeon 6975P-C, Intel Xeon Platinum 8488C).", "search for low forms with the learned potential PET-MAD and D3(BJ), 7 runs (188 to 222 atoms): 2,524 to 11,135 s each on 16 vCPUs (AMD EPYC, Intel Xeon).", "search for low forms with the learned potential PET-MAD and D3(BJ) (192 atoms): 2,441 s on 32 vCPUs (Intel Xeon).", "rev-vdW-DF2 single point in our DFT code, with a search for lower electronic states, 5 runs (188 to 222 atoms): 71 to 255 s each on 16 vCPUs (AMD EPYC, AMD EPYC 9755, Intel Xeon).", "RPBE single point in our DFT code, with a search for lower electronic states, 5 runs (188 to 222 atoms): 50 to 233 s each on 16 vCPUs (AMD EPYC, AMD EPYC 9755).", "HSE06-D3(BJ) single point in our DFT code, with a search for lower electronic states, 2 runs (188 to 192 atoms): 20 to 21 s each on one H200.", "ωB97M-V single point in our DFT code, with a search for lower electronic states (192 atoms): 58 s on one H200.", "HSE06-D3(BJ) single point in our DFT code, with a search for lower electronic states, 3 runs (188 to 222 atoms): 21 to 31 s each on one H100.", "ωB97M-V single point in our DFT code, with a search for lower electronic states, 4 runs (188 to 222 atoms): 59 to 85 s each on one H100.", "search for a molecule's low forms with the learned potential OrbMol-v2, 4 runs (2 to 34 atoms): 16 to 84 s each on 8 vCPUs (AMD EPYC, Intel Xeon).", "r²SCAN+rVV10 relaxation of a molecule in our DFT code, with the learned potential OrbMol-v2 choosing the steps, 4 runs (2 to 34 atoms): 12 to 95 s each on 16 vCPUs (AMD EPYC, Intel Xeon).", "r²SCAN+rVV10 single point of a molecule in our DFT code, with a search for lower electronic states, 3 runs (2 to 17 atoms): 29 to 51 s each on 8 vCPUs (AMD EPYC).", "rev-vdW-DF2 single point of a molecule in our DFT code, with a search for lower electronic states, 3 runs (2 to 17 atoms): 18 to 31 s each on 8 vCPUs (AMD EPYC).", "RPBE single point of a molecule in our DFT code, with a search for lower electronic states, 3 runs (2 to 17 atoms): 9 to 18 s each on 8 vCPUs (AMD EPYC).", "HSE06-D3(BJ) single point of a molecule in our DFT code, with a search for lower electronic states (17 atoms): 17 s on one H200.", "ωB97M-V single point of a molecule in our DFT code, with a search for lower electronic states (17 atoms): 19 s on one H200.", "HSE06-D3(BJ) single point of a molecule in our DFT code, with a search for lower electronic states, 2 runs (2 to 4 atoms): 19 to 23 s each on 8 vCPUs (AMD EPYC).", "ωB97M-V single point of a molecule in our DFT code, with a search for lower electronic states, 2 runs (2 to 4 atoms): 61 to 66 s each on 8 vCPUs (AMD EPYC).", "r²SCAN+rVV10 single point of a molecule in our DFT code, with a search for lower electronic states (34 atoms): 73 s on 16 vCPUs (Intel Xeon).", "rev-vdW-DF2 single point of a molecule in our DFT code, with a search for lower electronic states (34 atoms): 57 s on 16 vCPUs (Intel Xeon 6975P-C).", "RPBE single point of a molecule in our DFT code, with a search for lower electronic states (34 atoms): 32 s on 16 vCPUs (Intel Xeon).", "HSE06-D3(BJ) single point of a molecule in our DFT code, with a search for lower electronic states (34 atoms): 17 s on one H100.", "ωB97M-V single point of a molecule in our DFT code, with a search for lower electronic states (34 atoms): 28 s on one H100.", "r²SCAN+rVV10 single point of the bulk crystal in our DFT code, with a search for lower electronic states (8 atoms): 5 s on 16 vCPUs (AMD EPYC).", "rev-vdW-DF2 single point of the bulk crystal in our DFT code, with a search for lower electronic states (8 atoms): 5 s on 16 vCPUs (AMD EPYC).", "RPBE single point of the bulk crystal in our DFT code, with a search for lower electronic states (8 atoms): 4 s on 16 vCPUs (AMD EPYC).", "HSE06-D3(BJ) single point of the bulk crystal in our DFT code, with a search for lower electronic states (8 atoms): 56 s on 16 vCPUs (AMD EPYC).", "ωB97M-V single point of the bulk crystal in our DFT code, with a search for lower electronic states (8 atoms): 18 s on one H200."]}